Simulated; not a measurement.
{"formula": "Sr2AlTiS5", "space_group": "Cmc2_1", "property": "altermagnetism and spin splitting", "method": {"name": "r²SCAN", "program": "dft", "known_error": "Its classing of a given order agreed with a second analysis for all 137 antiferromagnets in our tests, and r²SCAN overstated the largest splitting by 40% in the one metal that we set against photoemission (Yang et al., arXiv:2405.12575)."}, "notes": ["These values belong to the calculated collinear order, which may well not be the real one, and another order would have others.", "The remaining notes are on the crystal's structure and ground state.", "r²SCAN can choose the wrong magnetic order, or give one to a crystal that really has none."], "caution": "Some of these results are doubtful; see the notes after them.", "structure": {"cell": {"a": 3.864, "b": 17.115, "c": 12.154}, "sites": [["Sr", "4a", 0, 0.1187, 0], ["Sr", "4a", 0, 0.1325, 0.3742], ["Al", "4a", 0, 0.4366, 0.249], ["Ti", "4a", 0, 0.2134, 0.6607], ["S", "4a", 0, 0.0535, 0.6474], ["S", "4a", 0, 0.2923, 0.0311], ["S", "4a", 0, 0.3104, 0.3056], ["S", "4a", 0, 0.35, 0.6819], ["S", "4a", 0, 0.5003, 0.4059]], "relaxed_in": "r²SCAN", "starting_structure": "a calculated one from the Alexandria database"}, "values": {"is_altermagnet": true, "largest_spin_moment_within_a_sphere_μB": 0.79, "wave_type": "d", "mean_splitting_in_the_top_1_eV_of_filled_states_eV": 0.001, "mean_splitting_in_the_bottom_1_eV_of_empty_states_eV": 0.001, "largest_splitting_in_those_filled_states_eV": 0.006, "is_clearly_below_other_sorts_of_order": false, "best_other_order_less_best_altermagnet_meV_per_magnetic_atom": 0.0}, "ground_state": {"method": "r²SCAN", "program": "dft", "energy_above_hull_meV_per_atom": 40, "magnetic_order": "antiferromagnetic"}, "notes_on_the_results": {"notes": ["In the calculated order, spins are parallel out to 3.86 Å, and opposed in all of the Ti–Ti pairs at 6.50 Å and in none at 7.73 Å. The real crystal's pattern can be another.", "It is an altermagnet, of d-wave type. No translation or inversion takes one spin's atoms to the other's, but a twofold screw rotation does. So the two spins' bands are split, with a sign that changes across two surfaces through Γ. Of the orders that were searched, the best that isn't an altermagnet lies within 1 meV per Ti of it, which is too close to rank. That compares the best order of each sort on the structure and k-points of the search's rougher runs, and so leaves out what each gains by relaxing. The two oppose about the same shares of the near pairs of spins, so a list of orders by those shares may show them as one. An order that alternates from cell to cell is no altermagnet. For each of the 5 distinct ways to double the cell, the one that is most like this order was also run, with no atom moved from this order's own relaxed structure. The lowest of those, which alternates across the (010) planes, lies within 1 meV per Ti of it, which is too close to rank. The energy that is given for the best other order counts the lowest of the doubled cells too.", "The splittings leave out spin–orbit coupling, and are between each band and the same band of the other spin at its k-point. A mean splitting is over a mesh of 251 k-points that is skewed to keep off the planes where symmetry allows no splitting. The largest splitting found in the top 1 eV of the filled states is 0.006 eV, between −0.48 and −0.47 eV from the valence top, at a point near k = (0, 0.33, 0.25). Bands are paired in order of energy, which understates a splitting where they cross. Here k is in the reciprocal axes of the conventional cell.", "The remaining notes are on the crystal's structure and ground state.", "Without a U, the gap in r²SCAN of a compound with moments on an open d shell can be several times too narrow."]}, "run_times": {"this_property": ["r²SCAN single point with band energies (18 atoms, 144 k-points, bands at 125 k-points, spin-polarised): 79 s on 16 vCPUs (AMD EPYC).", "r²SCAN single point, 6 runs (spin-polarised): from 30 s (18 atoms, 80 k-points) to 57 s (36 atoms, 40 k-points) on 16 vCPUs (AMD EPYC), summing to 4.1 min.", "Together these used 86 vCPU-minutes."]}}